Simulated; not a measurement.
{"formula": "C8H7Cl2N3S", "space_group": "P-1", "property": "band gap under pressure", "method": {"name": "r²SCAN+rVV10, from cells of slightly less and more volume with the shape and atoms relaxed, at 0 K", "program": "dft", "known_error": "In our tests of r²SCAN on nine mostly stiff crystals without moments, the gap's dE/d ln V was on average 1.0 eV from the measured one and its dE/dP 7 meV per GPa, though a soft crystal's error per GPa can be many times that."}, "notes": ["Its molecules, chains or layers are only weakly bound to one another, so the modulus, and any slope per GPa, is rough.", "The remaining notes are on the crystal's structure and ground state.", "In a crystal of molecules, the gap in r²SCAN+rVV10 was typically 35 to 45% narrower than by G₀W₀ in our tests."], "values": {"gap_slope_with_pressure_meV_per_GPa": -206, "gap_slope_with_log_volume_eV": 2.29, "least_direct_gap_slope_with_log_volume_eV": 1.64, "hydrostatic_bulk_modulus_GPa": 11.1}, "structure": {"cell": {"a": 7.823, "b": 8.105, "c": 8.277, "alpha": 100.86, "beta": 102.58, "gamma": 94.2}, "sites": [["C", "2i", 0.1031, 0.2412, 0.4085], ["C", "2i", 0.2056, 0.9062, 0.1289], ["C", "2i", 0.2631, 0.8649, 0.9729], ["C", "2i", 0.2838, 0.9868, 0.8764], ["C", "2i", 0.3033, 0.7021, 0.9126], ["C", "2i", 0.3409, 0.9495, 0.7289], ["C", "2i", 0.3609, 0.6607, 0.7644], ["C", "2i", 0.3787, 0.7861, 0.6742], ["H", "2i", 0.0869, 0.4797, 0.3665], ["H", "2i", 0.0974, -0.016, 0.3878], ["H", "2i", 0.1471, 0.332, 0.2096], ["H", "2i", 0.1895, 0.806, 0.1974], ["H", "2i", 0.2527, 0.1134, 0.9195], ["H", "2i", 0.3541, 0.0452, 0.6556], ["H", "2i", 0.3871, 0.5332, 0.7194], ["N", "2i", 0.1232, 0.3638, 0.3259], ["N", "2i", 0.1315, 0.0845, 0.3369], ["N", "2i", 0.1792, 0.0586, 0.1876], ["S", "2i", 0.0536, 0.2729, 0.6002], ["Cl", "2i", 0.2808, 0.5422, 0.023], ["Cl", "2i", 0.4438, 0.7363, 0.4855]], "relaxed_in": "r²SCAN+rVV10", "starting_structure": "a measured one from the Crystallography Open Database"}, "ground_state": {"method": "r²SCAN+rVV10", "program": "dft", "energy_above_hull_meV_per_atom": 317, "band_gap_eV": 2.23, "magnetic_order": "none"}, "notes_on_the_results": {"notes": ["With 2% less and more volume (steps of 0.02 in ln V), and the shape and atoms relaxed, the pressure changes by +0.24 and −0.20 GPa, which is a bulk modulus of 11.1 GPa. Each 1% of volume changes a by 0.65%, b by 0.23% and c by 0.20%, and the angles too.", "The r²SCAN+rVV10 gap changes by −43 meV when squeezed and by +48 meV when stretched, so dE/d ln V is 2.29 eV and dE/dP is −205.8 meV per GPa.", "The least direct gap changes by −30 meV when squeezed and by +35 meV when stretched, so its dE/d ln V is 1.64 eV and its dE/dP is −147.5 meV per GPa."]}, "run_times": {"this_property": ["r²SCAN+rVV10 relaxation in a fixed cell, 11 runs (42 atoms, 96 k-points): from 22 s (4 steps) to 1.7 min (9 steps) on 16 vCPUs, summing to 8.4 min.", "r²SCAN+rVV10 single point with band energies, 3 runs (42 atoms, 18 k-points, bands at 52 k-points): 7 to 16 s each on 16 vCPUs, summing to 33 s.", "Together these used 2.4 vCPU-hours."]}}